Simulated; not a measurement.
{"formula": "CaPdAu6", "space_group": "P4/mmm", "property": "Mössbauer parameters", "of": {"nucleus": "197Au"}, "method": {"name": "r²SCAN", "program": "dft", "known_error": "Those of linear gold(I) were 11 to 38% too small, and those of square-planar gold(III) up to 1.9 mm/s off, most of all where the measured one is near zero."}, "notes": ["Spin–orbit coupling is left out, which can move the gradients at and beside Au. In our tests it moved some heavy elements' by next to nothing, and Bi's in Bi₂Se₃ by over half."], "structure": {"cell": {"a": 5.875, "c": 4.196}, "sites": [["Ca", "1a", 0, 0, 0], ["Pd", "1c", 0.5, 0.5, 0], ["Au", "2f", 0, 0.5, 0], ["Au", "4k", 0.2574, 0.2574, 0.5]], "relaxed_in": "r²SCAN", "starting_structure": "a calculated one from the Alexandria database"}, "values": {"sites": {"Au1": {"isomer_shift_mm_per_s": null, "quadrupole_splitting_mm_per_s": 2.28, "Vzz_1e21_V_per_m2": 21.2, "asymmetry": 0.29, "Vzz_axis": "at right angles to c (towards a neighbouring Ca)"}, "Au2": {"isomer_shift_mm_per_s": null, "quadrupole_splitting_mm_per_s": -0.48, "Vzz_1e21_V_per_m2": -4.37, "asymmetry": 0.49, "Vzz_axis": "at right angles to c"}}}, "ground_state": {"method": "r²SCAN", "program": "dft", "energy_above_hull_meV_per_atom": 79, "magnetic_order": "none"}, "notes_on_the_results": {"notes": ["The parameters are for atoms at rest. Velocities are for the γ ray of 77.3 keV. The splitting has the sign of eQVzz, for the ground level's tabulated quadrupole moment Q of +547 mb (Stone, IAEA, INDC(NDS)-0833, 2021). A site's number counts its element's sites in the structure's order.", "At Au1 the isomer shift comes out as +1.15 mm/s.", "At Au2 the isomer shift comes out as +1.01 mm/s.", "By Löwdin's projections in the DFT code, Au1's d orbitals hold 9.73 electrons, and dxy + dx²−y² − (dxz + dyz)/2 − dz² is +0.03, with z along the axis of Vzz; Au2's d orbitals hold 9.74 electrons, and dxy + dx²−y² − (dxz + dyz)/2 − dz² is 0.00, with z along the axis of Vzz. These counts move charge from anions to cations, so they compare only between sites with like neighbours, and to about 0.03 electron. A positive imbalance makes Vzz more positive, but uneven p orbitals, which aren't counted, often outweigh it.", "The isomer shift is against a source in Pt, from the density at the nucleus by a straight line that is fitted to the measured shifts of 12 sites. It misses those by nearly a fifth of their range, so the shift isn't given as a value."]}, "run_times": {"this_property": ["r²SCAN single point with electric field gradients (8 atoms, 2,600 k-points): 85 s on 4 vCPUs (Intel Xeon).", "r²SCAN single point with electric field gradients on a coarser k-mesh as a check (8 atoms, 1,296 k-points): 1.8 min on 4 vCPUs (Intel Xeon).", "r²SCAN single point (8 atoms, 588 k-points): 48 s on 4 vCPUs (Intel Xeon).", "Together these used 16 vCPU-minutes."]}}